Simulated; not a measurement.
{"formula": "Cd5O4(OH)2", "space_group": "P-3m1", "property": "effective masses", "method": {"name": "r²SCAN+rVV10 without spin–orbit coupling or phonons, as the bare bands' conductivity masses, averaged over each edge's carriers at 300 K", "program": "The DFT code and BoltzTraP2 26.3.1"}, "notes": ["A carrier's mass is the harmonic mean over directions.", "The distance to the next band is the least at one k-point, among the states within 0.1 eV of the edge.", "The remaining notes are on the crystal's structure and ground state.", "The gap of an oxide of Zn, Cd, In or tetravalent Sn in r²SCAN+rVV10 is often half the real one."], "caution": "Some of these results are doubtful; see the notes after them.", "values": {"electron_mass_mₑ": 0.22, "electron_masses_by_direction_mₑ": {"in the ab plane": 0.18, "along c": 0.36}, "electron_density_of_states_mass_mₑ": 0.22, "effective_density_of_conduction_states_at_300_K_per_cm3": 2.6e+18, "conduction_bottom_at": "Γ", "distance_to_the_next_conduction_band_eV": 1.17, "hole_mass_mₑ": 1.7, "hole_masses_by_direction_mₑ": {"in the ab plane": 1.1, "along c": 30}, "hole_density_of_states_mass_mₑ": 6.8, "effective_density_of_valence_states_at_300_K_per_cm3": 4.5e+20, "valence_top_at": "A", "distance_to_the_next_valence_band_eV": 0.0}, "structure": {"cell": {"a": 3.354, "c": 15.681}, "sites": [["Cd", "1a", 0, 0, 0], ["Cd", "2d", "1/3", "2/3", 0.1704], ["Cd", "2d", "1/3", "2/3", 0.6591], ["O", "2c", 0, 0, 0.2557], ["O", "2d", "1/3", "2/3", 0.4165], ["O", "2d", "1/3", "2/3", 0.9148], ["H", "2d", "1/3", "2/3", 0.478]], "relaxed_in": "r²SCAN+rVV10", "starting_structure": "a calculated one, made by putting other elements into a structure from the Materials Project or the Crystallography Open Database and relaxing it with the learned potential PET-OMat"}, "ground_state": {"method": "r²SCAN+rVV10", "program": "dft", "energy_above_hull_meV_per_atom": 19, "magnetic_order": "none"}, "notes_on_the_results": {"notes": ["The valence band comes within 0.02 eV of its top at Γ too.", "Two bands meet at the valence top, to within 5 meV.", "The gap of these bands, 0.51 eV, is well under HSE06's with spin–orbit coupling, 1.36, so a light band's mass is probably too light.", "A check of the slopes at some points suggests that the interpolation makes the holes about 9% too heavy."], "on_the_method": {"known_error": "These bands' gap is far from HSE06's, which our tests don't cover, and a light band's mass can then be off by a factor of two or more."}}, "run_times": {"this_property": ["r²SCAN+rVV10 single point with band energies (13 atoms, 162 k-points, bands at 50 k-points): 13 s on 4 vCPUs (Intel Xeon).", "r²SCAN+rVV10 single point with band energies, 4 runs (13 atoms, 162 k-points): from 5 s (bands at 320 k-points) to 23 s (bands at 259 k-points) on 16 vCPUs, summing to 62 s.", "BoltzTraP2, band interpolation and Boltzmann transport (13 atoms, 5 bands, 534 irreducible k-points): 10 s on 4 vCPUs (Intel Xeon).", "Together these used 18 vCPU-minutes."]}}